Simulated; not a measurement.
{"formula": "CaAs2O6", "space_group": "P6_3/mcm", "property": "electronic permittivity and Born charges", "method": {"name": "HSE06 perturbation theory, with the ions held, on the structure from r²SCAN", "program": "dft", "known_error": "In our tests of HSE06 on 19 crystals without moments, the electronic permittivity was typically 2% from the measured one, and at worst 35% too low."}, "notes": ["The indices and the reflectance, at normal incidence, hold well below the gap and above the vibrations, and the polarisability is by Clausius and Mossotti's relation. A single permittivity is a mean over directions, and the single index and the reflectance follow from the mean electronic permittivity. The principal indices are listed lowest first, and the birefringence is their spread.", "Tensors have x along a and y in the plane of a and b, and a Born tensor is that of the atom at its site's listed position, with a row for each direction of the field.", "The structure's stability wasn't tested in HSE06.", "The remaining notes are on the crystal's structure and ground state.", "The gap in r²SCAN is typically 20 to 30% too narrow, by our tests."], "values": {"electronic_permittivity": 3.21, "refractive_index": 1.79, "principal_refractive_indices": [1.682, 1.844, 1.844], "birefringence": 0.162, "reflectance_below_the_gap": 0.08, "electronic_polarisability_Å3_per_formula_unit": 10.5, "electronic_permittivity_tensor": [[3.4, 0, 0], [0, 3.4, 0], [0, 0, 2.83]], "born_charges_e": [{"site": "Ca", "mean": 2.6, "tensor": [[2.32, 0, 0], [0, 2.32, 0], [0, 0, 3.17]]}, {"site": "As", "mean": 4.23, "tensor": [[4.93, 0, 0], [0, 4.93, 0], [0, 0, 2.82]]}, {"site": "O", "mean": -1.84, "tensor": [[-1.63, 0, 0.31], [0, -2.43, 0], [0.4, 0, -1.47]]}]}, "measured": ["Measured on CaAs2O6 (P-31m): refractive index 1.629 (at 589 nm, least principal value).", "Measured on CaAs2O6 (P-31m): refractive index 1.635 (at 589 nm, greatest principal value)."], "structure": {"cell": {"a": 4.831, "c": 10.293}, "sites": [["Ca", "2a", 0, 0, 0.25], ["As", "4d", "1/3", "2/3", 0], ["O", "12k", 0.3762, 0, 0.1]], "relaxed_in": "r²SCAN", "starting_structure": "a guess, made by putting other elements into another crystal's structure, and relaxing or resizing it with learned potentials"}, "ground_state": {"method": "r²SCAN", "program": "dft", "energy_above_hull_meV_per_atom": 6, "magnetic_order": "none"}, "notes_on_the_results": {"notes": ["The remaining notes are on the crystal's structure and ground state.", "The crystal lies 6 meV per atom above another structure of this formula, one from the Materials Project in space group P-31m."]}, "run_times": {"this_property": ["HSE06 single point (18 atoms, 18 k-points): 6 s on 16 vCPUs (AMD EPYC).", "HSE06 DFPT permittivity and Born charges with their ground state (18 atoms, 18 k-points, further k-points of its own for the field's response): 74 s on 16 vCPUs (Intel Xeon).", "Together these used 21 vCPU-minutes."]}}